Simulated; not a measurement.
{"formula": "Cu3Ta7O19", "space_group": "P6_3/m", "property": "relaxed structure and formation energy", "method": {"name": "r²SCAN", "program": "dft", "known_error": "On oxides and halides in our tests, it missed measured formation enthalpies by 0.07 eV per atom and volumes by 1% on average. Its competing phases and elements may have used one too. Put on one zero, their energies agreed within 0.13 meV per atom in nine of ten, but about one magnetic run in fifty ended in another state."}, "notes": ["A learned potential took the relaxation's first steps, and DFT finished it. No distortion of lower symmetry was looked for, except any that an order of spins or orbitals brings, so the crystal may be unstable against one.", "The values with spin–orbit coupling rest on a further run, with no atom moved. All the others leave it out.", "The hull is built from a list of measured and predicted phases of these elements, in the same method. Most of those were relaxed by a learned potential and then loosely by DFT, which in a few left the potential's cell as it was.", "In our tests the cohesive energies of 22 transition metals missed by 0.4 eV per atom on average, and a compound carries its elements' errors in proportion.", "A label such as Ta1 counts that element's sites, in the structure's order.", "The formation energy is relative to fcc Cu, bcc Ta and O₂ molecules.", "Our list of phases has no other structure of this formula, so none was compared.", "r²SCAN binds monovalent Cu in oxides too weakly against divalent Cu and the metal, by about 0.1 eV for each Cu atom in our test against measurement. So it makes Cu₂O unstable against CuO and Cu, though the real one is stable.", "r²SCAN puts Cu's and Ag's filled d levels too high, so such a compound's gap is typically 0.8 to 1.5 eV too narrow, and can close."], "values": {"formation_energy_eV_per_atom": -2.671, "energy_above_hull_meV_per_atom": 20, "cohesive_energy_eV_per_atom": 6.86, "band_gap_eV": 1.4, "gap_is_direct": false, "least_direct_gap_eV": 1.54, "density_g_per_cm3": 8.61, "volume_Å3_per_atom": 11.71, "magnetic_order": "none", "formation_energy_with_spin_orbit_eV_per_atom": -2.666, "band_gap_with_spin_orbit_eV": 1.36, "least_direct_gap_with_spin_orbit_eV": 1.5, "dimensions_of_bonding": 3, "is_polar": false, "nearest_neighbours_Å": {"Cu–O": 1.87, "Ta–O": 1.9}, "neighbours": {"Cu": "2 O at 1.87 Å (180° apart) [2 more O at 2.79 Å]", "Ta1": "6 O at 2.00 Å [TaO₆ octahedron]", "Ta2": "7 O (6 at 1.90 to 2.06 and 1 at 2.43 Å) [TaO₇ pentagonal bipyramid]", "O1 and O2": "3 Ta at 2.01 to 2.02 Å", "O3": "2 Ta at 1.90 Å (165° apart)", "O4": "1 Cu at 1.87 Å and 2 Ta at 2.00 and 2.06 Å", "O5": "3 Ta (1 at 1.98, 1 at 2.01 and 1 at 2.43 Å, the nearest two 156° apart)"}, "shortest_distances_of_other_pairs_Å": {"Cu–Cu": 3.11, "Cu–Ta": 3.11, "Ta–Ta": 3.44}, "lowest_mixture_of_other_formulas": [{"formula": "Ta2O5", "space_group": "C2/c", "share_of_atoms": 0.845, "formation_energy_eV_per_atom": -3.09, "structure_is_by_analogy": true}, {"formula": "CuO", "space_group": "C2/c", "share_of_atoms": 0.103, "formation_energy_eV_per_atom": -0.771, "structure_is_from": "the Materials Project"}, {"formula": "Cu", "share_of_atoms": 0.052}], "energy_above_that_mixture_meV_per_atom": 20}, "structure": {"cell": {"a": 6.229, "c": 20.213}, "sites": [["Cu", "6g", 0.5, 0, 0], ["Ta", "2b", 0, 0, 0], ["Ta", "12i", 0.0295, 0.3354, 0.1566], ["O", "4e", 0, 0, 0.1623], ["O", "4f", "1/3", "2/3", 0.1376], ["O", "6h", 0.0749, 0.362, 0.25], ["O", "12i", 0.029, 0.2773, 0.0563], ["O", "12i", 0.0855, 0.4196, 0.6543]], "relaxed_in": "r²SCAN", "before_relaxation": {"source": "a calculated one from the Materials Project", "space_group": "P6_3/m", "cell": {"a": 6.286, "c": 20.44}, "sites": [["Cu", "6g", 0.5, 0, 0], ["Ta", "2b", 0, 0, 0], ["Ta", "12i", 0.0287, 0.3351, 0.1567], ["O", "4e", 0, 0, 0.1626], ["O", "4f", "1/3", "2/3", 0.1386], ["O", "6h", 0.0697, 0.3605, 0.25], ["O", "12i", 0.028, 0.2768, 0.0565], ["O", "12i", 0.086, 0.4201, 0.6542]]}}, "notes_on_the_results": {"notes": ["Through its 6 O, Ta1 shares corners with 6 Ta (Ta–O–Ta 135°). Through its 7 O, Ta2 shares edges with 4 Ta, and corners with 4 Ta. That count leaves out Cu.", "The relaxed crystal is itself among the listed phases, one from the Materials Project, and the Materials Project or the COD lists a sample in its space group.", "No moments survive from a start with parallel spins.", "The band gap is indirect, from Γ to M. The least direct gap lies at M."]}, "run_times": {"relaxation_and_ground_state": ["The learned potential PET-MAD, first guess at the structure, which DFT may not use (58 atoms): 32 s on 4 vCPUs (AMD EPYC).", "r²SCAN single point, 2 runs (58 atoms): 16 s (32 k-points, spin-polarised) and 20 s (72 k-points) on 16 vCPUs (AMD EPYC).", "r²SCAN single point (58 atoms, 16 k-points): 24 s on 4 vCPUs (AMD EPYC).", "r²SCAN relaxation (58 atoms, 32 k-points, 5 steps): 24 s on 16 vCPUs (AMD EPYC).", "r²SCAN single point with band energies, 3 runs (58 atoms, 32 k-points): from 16 s (bands at 25 k-points) to 28 s (bands at 28 k-points) on 16 vCPUs (AMD EPYC), summing to 61 s.", "r²SCAN+SOC single point with band energies (58 atoms, 16 k-points, bands at 10 k-points): 3.4 min on 16 vCPUs (Intel Xeon).", "Together these used 90 vCPU-minutes."]}}